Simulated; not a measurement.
{"formula": "BaAgBiS3", "space_group": "P2_1/m", "property": "band gap under pressure", "method": {"name": "r²SCAN+rVV10, from cells of slightly less and more volume with the shape and atoms relaxed, at 0 K", "program": "dft", "known_error": "In our tests of r²SCAN on nine mostly stiff crystals without moments, the gap's dE/d ln V was on average 1.0 eV from the measured one and its dE/dP 7 meV per GPa, though a soft crystal's error per GPa can be many times that."}, "notes": ["The slopes leave out spin–orbit coupling, which can change them.", "The remaining notes are on the crystal's structure and ground state.", "r²SCAN+rVV10 puts Cu's and Ag's filled d levels too high, so such a compound's gap is typically 0.6 to 1.1 eV too narrow, and can close.", "With spin–orbit coupling a gap in r²SCAN+rVV10 is usually too narrow, so it needn't be nearer the real one than the gap without."], "structure": {"cell": {"a": 8.448, "b": 4.158, "c": 9.164, "beta": 105.39}, "sites": [["Ag", "2e", 0.0899, 0.25, 0.0905], ["Ba", "2e", 0.2024, 0.25, 0.7476], ["Bi", "2e", 0.6761, 0.25, 0.6563], ["S", "2e", 0.103, 0.25, 0.3761], ["S", "2e", 0.554, 0.25, 0.3436], ["S", "2e", 0.7582, 0.25, 0.9818]], "relaxed_in": "r²SCAN+rVV10", "starting_structure": "a calculated one from the Alexandria database"}, "values": {"gap_slope_with_pressure_meV_per_GPa": 38.8, "gap_slope_with_log_volume_eV": -1.8, "least_direct_gap_slope_with_log_volume_eV": -2.19, "hydrostatic_bulk_modulus_GPa": 46.3}, "ground_state": {"method": "r²SCAN+rVV10", "program": "dft", "energy_above_hull_meV_per_atom": 22, "band_gap_eV": 1.43, "band_gap_with_spin_orbit_eV": 0.88, "magnetic_order": "none"}, "notes_on_the_results": {"notes": ["With 2% less and more volume (steps of 0.02 in ln V), and the shape and atoms relaxed, the pressure changes by +0.95 and −0.90 GPa, which is a bulk modulus of 46.3 GPa. Each 1% of volume changes a by 0.62%, b by 0.15% and c by 0.18%, and the angles too.", "The r²SCAN+rVV10 gap changes by +34 meV when squeezed and by −38 meV when stretched, so dE/d ln V is −1.80 eV and dE/dP is 38.8 meV per GPa.", "The least direct gap changes by +42 meV when squeezed and by −46 meV when stretched, so its dE/d ln V is −2.19 eV and its dE/dP is 47.3 meV per GPa."]}, "run_times": {"this_property": ["r²SCAN+rVV10 relaxation in a fixed cell, 9 runs (12 atoms, 140 k-points): from 15 s (2 steps) to 28 s (7 steps) on 16 vCPUs (AMD EPYC), summing to 3.5 min.", "r²SCAN+rVV10 single point with band energies, 3 runs (12 atoms, 36 k-points): from 11 s (bands at 62 k-points) to 15 s (bands at 58 k-points) on 16 vCPUs (AMD EPYC), summing to 37 s.", "Together these used 66 vCPU-minutes."]}}